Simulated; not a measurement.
{"formula": "CsGeAt3", "space_group": "R3m", "property": "refractive index and optical absorption", "method": {"name": "r²SCAN with spin–orbit coupling, by independent particles, with the shift that would give HSE06's gap without the coupling, and without excitons, local fields or phonons", "program": "dft", "known_error": "In our tests it missed 15 measured gaps of compounds of Tl, Pb or Bi by 0.4 eV on average, mostly too low, and eight refractive indices were 4% too high."}, "notes": ["Each transition is smeared by 0.1 eV, which limits how well an onset is placed.", "If this is a halide perovskite, its gap with the coupling is far too narrow: in our tests by 0.5 eV with germanium, and in static cubic cells by 1.1 to 2.1 with tin and 1.5 with lead.", "The remaining notes are on the crystal's structure and ground state.", "Nearly all the compounds of At from which the hull is built are copies of like elements' compounds, so a missing competing phase is likelier than usual.", "Spin–orbit coupling, left out unless a result names it, is strong in At. In our r²SCAN tests it raised four astatides' formation energies by 0.2 eV per At atom, lowered KAtF₄'s by as much, and narrowed the astatides' gaps by up to 0.9 eV.", "The ground state's two gaps alone don't show whether spin–orbit coupling has inverted the bands.", "With spin–orbit coupling a gap in r²SCAN+rVV10 is usually too narrow, unless the bands are inverted, so it needn't be nearer the real one than the gap without."], "caution": "Some of these results are doubtful; see the notes after them.", "values": {"refractive_index_at_long_wavelengths": 3.37, "electronic_permittivity": 11.4, "refractive_index_at_589_nm": 2.94, "refractive_index_at_589_nm_by_polarisation": {"across c": 3.02, "along c": 2.78}, "birefringence_at_long_wavelengths": 0.08, "birefringence_at_589_nm": 0.239, "abbe_number": null, "onset_of_direct_absorption_at_1_per_μm_eV": 0.44, "onset_above_band_gap_eV": 0.04, "onset_of_direct_absorption_at_10_per_μm_eV": 1.2, "direct_absorption_at_589_nm_per_μm": 34, "efficiency_of_an_ideal_solar_cell_0.5_μm_thick_by_direct_absorption_percent": 9.4}, "structure": {"cell": {"a": 8.511, "c": 10.81}, "sites": [["Cs", "3a", 0, 0, 0], ["Ge", "3a", 0, 0, 0.4604], ["At", "9b", 0.1681, 0.8319, 0.3322]], "relaxed_in": "r²SCAN+rVV10", "starting_structure": "a guess, made by putting other elements into another crystal's structure, with its cell estimated from like compounds, by learned potentials and a fit to DFT's volumes"}, "ground_state": {"method": "r²SCAN+rVV10", "program": "dft", "energy_above_hull_meV_per_atom": 0, "magnetic_order": "none"}, "notes_on_the_results": {"notes": ["Every transition is moved up by 0.18 eV, which without the coupling would make the least direct gap 0.85 eV, as in HSE06. The coupling narrows r²SCAN's least direct gap by 0.44 eV, to 0.24 eV, which the shift makes 0.42 eV. It narrows r²SCAN's band gap by 0.44 eV, and the same change turns the 0.84 eV in HSE06 into 0.40 eV.", "The polarisations' onsets lie close together: their spread, from where one reaches 1 per μm to where all do, is 0.08 eV.", "Up to 7 eV, the mean ε₂, smoothed by 0.1 eV, has peaks of 9.5 at 2.3 eV and 5.1 at 6.0 eV.", "Light of 589 nm lies above the direct gap, so the index there is the real part of a complex one, which we haven't tested and which can change fast with the wavelength. The mean index doesn't rise from 656 nm to 486, where it is 2.96 and 2.31, so it has no Abbe number.", "Sunlight (AM1.5G) offers 67.0 mA/cm² above the band gap of 0.40 eV, of which a film 500 nm thick on a mirror, with no reflection at its front, absorbs 65.5. With only the radiative loss of a perfect absorber with that gap, a film's efficiency would be 9.4%.", "Without the coupling, by the same functional and shift, absorption would reach 1 per μm at 0.87 eV, which is 0.03 eV above its band gap of 0.84 eV; the spread between polarisations would be 0.12 eV; at 589 nm the absorption would be 26 per μm and the index 3.40; a film's efficiency would be 25.7%.", "The coupling could be strong enough here to have inverted the bands, which this crystal's symmetry wouldn't show. If it has, this isn't an ordinary insulator's spectrum.", "The remaining notes are on the crystal's structure and ground state.", "At its size, the gap in r²SCAN+rVV10 is typically 20 to 40% too narrow, by our tests, and can be under half the real one."]}, "run_times": {"this_property": ["r²SCAN single point, 2 runs (5 atoms): 9 s (54 k-points) and 21 s (196 k-points) on 4 vCPUs (Intel Xeon).", "r²SCAN single point with band energies, 5 runs (5 atoms, 108 k-points): from 17 s (bands at 17 k-points) to 51 s (bands at 69 k-points) on 4 vCPUs (Intel Xeon), summing to 2.7 min.", "HSE06 single point with band energies (5 atoms, 80 k-points, bands at 3 k-points): 93 s on 16 vCPUs (Intel Xeon).", "r²SCAN+SOC single point with band energies (5 atoms, 80 k-points, with a search for the band edges over many further k-points): 2.1 min on 16 vCPUs (Intel Xeon).", "r²SCAN+SOC ground state and band symmetries (5 atoms, 4×4×4 k-mesh): 34 s on 16 vCPUs (Intel Xeon).", "r²SCAN+SOC single point with independent-particle optics (5 atoms, 200 k-points, 5,400-point k-mesh for the optics, 76 empty bands): 48 min on 16 vCPUs (Intel Xeon).", "r²SCAN single point with independent-particle optics (5 atoms, 200 k-points, 5,400-point k-mesh for the optics, 38 empty bands): 5.2 min on 16 vCPUs (Intel Xeon).", "r²SCAN single point with independent-particle optics (5 atoms, 128 k-points, 38 empty bands, k·p interpolation between the k-points): 22 min on 4 vCPUs (Intel Xeon).", "Together these used 17 vCPU-hours."]}}